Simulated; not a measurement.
{"formula": "HoCo3B2", "space_group": "P6/mmm", "property": "Raman spectrum", "method": {"name": "harmonic modes at Γ, from force constants by displacements in r²SCAN", "program": "Our DFT code, with our own scripts for the modes and their symmetries", "known_error": "In our tests on 8 metals, half of 23 measured Raman lines were met within 2.1%, but three were 13 to 15% off."}, "notes": ["Only a few kinds of bond are examined in naming a mode's motion, so it may also stretch others.", "The lines' areas aren't calculated.", "The magnetic order has less symmetry than the atoms, and the modes are averaged over its domains, so any splitting that it causes is left out.", "Scattering by magnons is left out.", "The k-points can move a metal's low modes far: in our tests a denser mesh raised one by half in one metal, and made a large imaginary one real in another.", "Our tests of these vibrations against measurement had no crystal with a partly filled 4f shell in the core.", "The remaining notes are on the crystal's structure and ground state.", "Ho is calculated as trivalent, with its 4f electrons held in the core, so their moment and levels are left out. Its PAW file is pslibrary's, regenerated with an added f projector that was set by agreement with VASP.", "r²SCAN puts the magnetic metals Cr, Fe and Co too low in energy beside many of their compounds, so one that has been made can seem unstable, most of all where that element is among its competing phases.", "r²SCAN can give a metal moments that are too large, or that the real one lacks, and can choose the wrong order."], "caution": "Some of these results are doubtful; see the notes after them.", "structure": {"cell": {"a": 5.008, "c": 2.935}, "sites": [["Ho", "1a", 0, 0, 0], ["Co", "3g", 0.5, 0, 0.5], ["B", "2c", "1/3", "2/3", 0]], "relaxed_in": "r²SCAN", "starting_structure": "a measured one from the Crystallography Open Database"}, "values": {"lines_allowed_by_symmetry": 1, "strongest_line_cm-1": 563, "strongest_line_percent_of_area": null, "strongest_line_efficiency_1e-9_per_cm_per_sr": null, "total_efficiency_1e-9_per_cm_per_sr": null, "lines": [{"frequency_cm-1": 563, "symmetry": "E2g", "kinetic_energy_and_motion": "B 100%; stretches Co–B"}], "optical_modes_by_where_symmetry_allows_them": {"Raman": "E2g", "infrared": "2A2u + 3E1u", "neither Raman nor infrared": "B1g + B1u + B2u + E2u"}}, "ground_state": {"method": "r²SCAN", "program": "our DFT code", "energy_above_hull_meV_per_atom": 15, "magnetic_order_without_4f_moments": "antiferromagnetic"}, "notes_on_the_results": {"notes": ["In r²SCAN the crystal has no gap, so any laser would be in resonance.", "A separate calculation of its harmonic spectrum, by frozen waves, found no imaginary mode at its own wavevectors."]}, "run_times": {"this_property": ["Our DFT code, r²SCAN finite-difference Γ-point phonons with their ground state (12 atoms, 672 k-points, spin-polarised): 17 min on 16 vCPUs (AMD EPYC)."]}}